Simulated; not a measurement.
{"formula": "C14H14FeO7", "space_group": "P2_1", "property": "electric field gradients and quadrupole couplings", "method": {"name": "r²SCAN+rVV10", "program": "dft", "known_error": "In our tests on 74 crystals, 83 quadrupole couplings of various elements lay typically 10% from the measured ones, and within 25% four times in five, though small ones can be far off."}, "notes": ["The gradients are for atoms at rest. Vzz is the tensor's principal value of largest size. A coupling is the size of eQVzz/h, for the isotope's tabulated quadrupole moment Q (Stone, IAEA, INDC(NDS)-0833, 2021). A site's number counts its element's sites in the structure's order.", "Our tests had no ²H. Where water or a CH₃, NH₃ or NH₄ group turns, a measured coupling is an average, and can be far smaller.", "The remaining notes are on the crystal's structure and ground state.", "In a crystal of molecules, the gap in r²SCAN+rVV10 was typically 35 to 45% narrower than by G₀W₀ in our tests."], "caution": "Some of these results are doubtful; see the notes after them.", "values": {"sites": {"Fe": {"Vzz_1e21_V_per_m2": -7.44, "asymmetry": 0.61}, "H1": {"Vzz_1e21_V_per_m2": 2.84, "asymmetry": 0.07, "isotope": "2H", "quadrupole_coupling_size_MHz": 0.196, "highest_NQR_line_MHz": 0.151}, "H2": {"Vzz_1e21_V_per_m2": 2.64, "asymmetry": 0.04, "isotope": "2H", "quadrupole_coupling_size_MHz": 0.182, "highest_NQR_line_MHz": 0.139}, "H3": {"Vzz_1e21_V_per_m2": 2.76, "asymmetry": 0.09, "isotope": "2H", "quadrupole_coupling_size_MHz": 0.191, "highest_NQR_line_MHz": 0.147}, "H4": {"Vzz_1e21_V_per_m2": 2.65, "asymmetry": 0.05, "isotope": "2H", "quadrupole_coupling_size_MHz": 0.183, "highest_NQR_line_MHz": 0.14}, "H5": {"Vzz_1e21_V_per_m2": 2.75, "asymmetry": 0.09, "isotope": "2H", "quadrupole_coupling_size_MHz": 0.19, "highest_NQR_line_MHz": 0.147}, "H6": {"Vzz_1e21_V_per_m2": 2.82, "asymmetry": 0.03, "isotope": "2H", "quadrupole_coupling_size_MHz": 0.195, "highest_NQR_line_MHz": 0.148}, "H7": {"Vzz_1e21_V_per_m2": 2.88, "asymmetry": 0.03, "isotope": "2H", "quadrupole_coupling_size_MHz": 0.199, "highest_NQR_line_MHz": 0.151}, "H8": {"Vzz_1e21_V_per_m2": 2.79, "asymmetry": 0.02, "isotope": "2H", "quadrupole_coupling_size_MHz": 0.193, "highest_NQR_line_MHz": 0.146}, "H9": {"Vzz_1e21_V_per_m2": 2.85, "asymmetry": 0.03, "isotope": "2H", "quadrupole_coupling_size_MHz": 0.197, "highest_NQR_line_MHz": 0.149}, "H10": {"Vzz_1e21_V_per_m2": 2.75, "asymmetry": 0.05, "isotope": "2H", "quadrupole_coupling_size_MHz": 0.19, "highest_NQR_line_MHz": 0.145}, "H11": {"Vzz_1e21_V_per_m2": 2.65, "asymmetry": 0.09, "isotope": "2H", "quadrupole_coupling_size_MHz": 0.183, "highest_NQR_line_MHz": 0.141}, "H12": {"Vzz_1e21_V_per_m2": 2.71, "asymmetry": 0.04, "isotope": "2H", "quadrupole_coupling_size_MHz": 0.188, "highest_NQR_line_MHz": 0.143}, "H13": {"Vzz_1e21_V_per_m2": 2.81, "asymmetry": 0.03, "isotope": "2H", "quadrupole_coupling_size_MHz": 0.195, "highest_NQR_line_MHz": 0.147}, "H14": {"Vzz_1e21_V_per_m2": 2.81, "asymmetry": 0.04, "isotope": "2H", "quadrupole_coupling_size_MHz": 0.194, "highest_NQR_line_MHz": 0.147}, "C1": {"Vzz_1e21_V_per_m2": -6.64, "asymmetry": 0.03}, "C2": {"Vzz_1e21_V_per_m2": -6.66, "asymmetry": 0.08}, "C3": {"Vzz_1e21_V_per_m2": -6.8, "asymmetry": 0.1}, "C4": {"Vzz_1e21_V_per_m2": 1.81, "asymmetry": 0.36}, "C5": {"Vzz_1e21_V_per_m2": 3.59, "asymmetry": 0.19}, "C6": {"Vzz_1e21_V_per_m2": -3.43, "asymmetry": 0.84}, "C7": {"Vzz_1e21_V_per_m2": 1.07, "asymmetry": 0.6}, "C8": {"Vzz_1e21_V_per_m2": 3.62, "asymmetry": 0.31}, "C9": {"Vzz_1e21_V_per_m2": 4.8, "asymmetry": 0.04}, "C10": {"Vzz_1e21_V_per_m2": 3.55, "asymmetry": 0.09}, "C11": {"Vzz_1e21_V_per_m2": 3.72, "asymmetry": 0.32}, "C12": {"Vzz_1e21_V_per_m2": 0.79, "asymmetry": 0.27}, "C13": {"Vzz_1e21_V_per_m2": -0.43, "asymmetry": 0.91}, "C14": {"Vzz_1e21_V_per_m2": -3.82, "asymmetry": 0.99}, "O1": {"Vzz_1e21_V_per_m2": 1.53, "asymmetry": 0.58, "Vzz_axis": "at 90° to its shortest bond (to C)", "isotope": "17O", "quadrupole_coupling_size_MHz": 0.95, "highest_NQR_line_MHz": 0.269}, "O2": {"Vzz_1e21_V_per_m2": -1.57, "asymmetry": 0.82, "Vzz_axis": "towards a neighbouring C", "isotope": "17O", "quadrupole_coupling_size_MHz": 0.97, "highest_NQR_line_MHz": 0.264}, "O3": {"Vzz_1e21_V_per_m2": -1.24, "asymmetry": 0.5, "Vzz_axis": "towards a neighbouring C", "isotope": "17O", "quadrupole_coupling_size_MHz": 0.769, "highest_NQR_line_MHz": 0.221}, "O4": {"Vzz_1e21_V_per_m2": -14.8, "asymmetry": 0.01, "Vzz_axis": "at 89° to its shortest bond (to C)", "isotope": "17O", "quadrupole_coupling_size_MHz": 9.19, "highest_NQR_line_MHz": 2.76}, "O5": {"Vzz_1e21_V_per_m2": 16.0, "asymmetry": 0.42, "Vzz_axis": "at 35° to its shortest bond (to C)", "isotope": "17O", "quadrupole_coupling_size_MHz": 9.89, "highest_NQR_line_MHz": 2.87}, "O6": {"Vzz_1e21_V_per_m2": -18.7, "asymmetry": 0.86, "Vzz_axis": "at 88° to its shortest bond (to C)", "isotope": "17O", "quadrupole_coupling_size_MHz": 11.6, "highest_NQR_line_MHz": 3.13}, "O7": {"Vzz_1e21_V_per_m2": -18.8, "asymmetry": 0.85, "Vzz_axis": "at 89° to its shortest bond (to C)", "isotope": "17O", "quadrupole_coupling_size_MHz": 11.7, "highest_NQR_line_MHz": 3.16}}}, "structure": {"cell": {"a": 9.948, "b": 7.056, "c": 10.472, "beta": 110.22}, "sites": [["Fe", "2a", 0.1367, 0.0055, 0.3119], ["H", "2a", 0.2198, 0.1157, 0.0943], ["H", "2a", 0.1861, 0.7735, 0.0506], ["H", "2a", 0.2063, 0.5205, 0.6916], ["H", "2a", 0.2127, 0.5673, 0.2323], ["H", "2a", 0.2886, 0.7146, 0.801], ["H", "2a", 0.288, 0.4644, 0.0372], ["H", "2a", 0.3221, 0.0005, 0.7496], ["H", "2a", 0.3299, 0.2421, 0.7101], ["H", "2a", 0.3408, 0.1722, 0.8773], ["H", "2a", 0.3678, 0.2354, 0.328], ["H", "2a", 0.3959, 0.543, 0.7541], ["H", "2a", 0.4019, 1.0098, 0.5239], ["H", "2a", 0.4442, 0.3278, 0.1157], ["H", "2a", 0.4361, 0.4795, 0.9795], ["C", "2a", 0.0016, 0.8576, 0.2063], ["C", "2a", 0.0544, 0.2231, 0.2483], ["C", "2a", 0.088, 0.0332, 0.4592], ["C", "2a", 0.2527, 0.0163, 0.1785], ["C", "2a", 0.2753, 0.8167, 0.1414], ["C", "2a", 0.2815, 0.65, 0.4931], ["C", "2a", 0.2862, 0.781, 0.3842], ["C", "2a", 0.2934, 0.6794, 0.2604], ["C", "2a", 0.295, 0.6209, 0.7207], ["C", "2a", 0.3343, 0.0884, 0.3098], ["C", "2a", 0.3511, 0.9643, 0.4195], ["C", "2a", 0.3705, 0.1358, 0.7896], ["C", "2a", 0.4047, 0.4645, 0.0688], ["C", "2a", 0.4691, 0.623, 0.1694], ["O", "2a", -0.0024, 0.3603, 0.2], ["O", "2a", 0.0502, 0.0597, 0.5494], ["O", "2a", 0.0854, 0.2637, 0.867], ["O", "2a", 0.2752, 0.4787, 0.4822], ["O", "2a", 0.2877, 0.7412, 0.608], ["O", "2a", 0.4072, 0.8015, 0.1152], ["O", "2a", 0.4327, 0.5987, 0.2886]], "relaxed_in": "r²SCAN+rVV10", "starting_structure": "a measured one from the Crystallography Open Database"}, "ground_state": {"method": "r²SCAN+rVV10", "program": "dft", "energy_above_hull_meV_per_atom": 257, "magnetic_order": "none"}, "notes_on_the_results": {"notes": ["By Löwdin's projections, O5's p orbital along the axis of Vzz holds 1.27 electrons, and the two across it 1.71 each on average; O6's p orbital along the axis of Vzz holds 1.89 electrons, and the two across it 1.43 each on average; O7's p orbital along the axis of Vzz holds 1.89 electrons, and the two across it 1.43 each on average. These counts move charge from anions to cations, so they compare only between sites with like neighbours, and to about 0.03 electron. In our tests such counts followed large changes of a gradient, but not always those of about 10%.", "Where the asymmetry is near 1, Vzz's sign and axis say little.", "The remaining notes are on the crystal's structure and ground state.", "Its volume ends 6% smaller than in the measured structure from which it began. The calculation leaves out thermal and zero-point expansion."]}, "run_times": {"this_property": ["r²SCAN+rVV10 single point with electric field gradients (72 atoms, 60 k-points): 53 s on 16 vCPUs (Intel Xeon).", "r²SCAN+rVV10 single point (72 atoms, 60 k-points): 97 s on 16 vCPUs (Intel Xeon).", "Together these used 40 vCPU-minutes."]}}